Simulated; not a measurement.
{"fragment": "Ta(CH3C(CH2)(CH3)N)", "formula": "TaC4H8N", "face": "Al₃Ta(110)", "about": "Part of a network of reactions for the thermal atomic layer deposition of Al3Ta on itself. The slab was cut from the crystal at rev-vdW-DF2's lattice (a = 3.846, c = 8.550 Å), and is 8.1 Å thick, with its lowest 57% of atoms held and Al outermost. In rev-vdW-DF2 it had the lowest surface energy of 23 endings of 9 low-index faces that aren't polar, each in its smallest cell, at chemical potentials midway between those of the film's equilibria with its two neighbouring solids. In rev-vdW-DF2's tests of this slab with Cl, CO and an adatom, a finer k-mesh than the energies' moved an energy of adsorption by up to 0.01 eV (0.7%), a wider cell (where the site was the same) by 0.01 eV (0.6%), and more held layers by 0.04 eV (2.3%), where the percentages are of those energies' mean size.", "method": "Plane-wave PAW DFT. rev-vdW-DF2 made the structures and vibrations, from starts that learned potentials proposed, and r²SCAN+rVV10, optB88-vdW and RPBE are single points on those structures. optB88-vdW is close kin to rev-vdW-DF2, so their agreement shows little, and RPBE has no dispersion, so it binds large fragments too weakly. A star marks what is adsorbed. Each fragment is alone in its cell on a clean face, where a film that grows is crowded and rough. Energies are electronic, with no zero-point energy unless they say so. The slab is Al66Ta18, with its lowest 48 atoms held, in a cell of 1.40 nm² by 27.5 Å, with a dipole correction. Its k-mesh is 2×2 shifted for structures and 3×3 for energies, which are extrapolated from a Gaussian smearing of 0.2 eV. Each energy had a search for lower electronic states. rev-vdW-DF2's also tested for a magnet, and the other methods have spin only where it found one. Free molecules and solids were relaxed in rev-vdW-DF2 too, in cells and meshes of their own, and each method has one cutoff for them and the slab. Atoms count as bonded within 1.22 times the sum of their covalent radii plus 0.1 Å, and hollows of different stacking aren't told apart. Wavenumbers are with the slab held still, so by the reduced mass the stretch of a bond to one of its atoms is too low, by up to about half where that atom is much the lighter.", "search": "The learned potential PET-MAD relaxed 112 starts, which were made by docking it at random sites. It then tried 96 changes to the lowest. Another learned potential relaxed 144 more starts. DFT relaxed 5 of the proposed structures.", "known_errors": ["Against 9 binding energies of H, O and small molecules on Ru, Rh and Ir, derived from measurements, the mean absolute error was 0.33 eV (29% of the mean size) in rev-vdW-DF2, 0.49 (43%) in r²SCAN+rVV10, 0.33 (29%) in optB88-vdW and 0.29 (25%) in RPBE. In rev-vdW-DF2, all of them were too strong. RPBE's error is mostly that of NH₃ and two alkanes, which it binds too weakly or not at all. In rev-vdW-DF2, 7 differences between them of over 0.2 eV (0.61 on average) were 25% off, and 100% had the right sign. So rev-vdW-DF2 missed our pass mark (0.2 eV and 25%, with differences under 50% off and 85% right in sign). Trends between faces are barely tested. No measured case had a halogen, a precursor or a large ligand, or was on Mo or a compound.", "In all 26 whole reactions that were checked against tabulated enthalpies (of metal halides, carbonyls and RuO₄), all four methods put the way from the gaseous precursor to the film too far uphill, by a mean 1.6 to 1.9 eV a molecule (47% to 57% of the mean size). Their spread doesn't show this error, and how it's shared among the steps is unknown.", "A random 75 early fragments were searched again, about three times as hard and from another seed. In rev-vdW-DF2 that found a state over 0.1 eV lower (3% of a mean formation energy) in 6 of them, by at most 0.8 eV. The larger ones among them had had about 50 to 65 starts on PET-MAD, where later ones have 112."], "first_starts_that_became_something_else_on_PET-MAD": {"Ta(cyclo[C(CH3)2CH2N])*": 10}, "formation_energy_eV": {"reaction": "Ta(solid) + 4 CH4(g) + NH3(g) → Ta(CH3C(CH2)(CH3)N)* + 5.5 H2(g)", "rev-vdW-DF2": 3.54, "r²SCAN+rVV10": 4.11, "optB88-vdW": 3.35, "RPBE": 4.92, "range": "1.57 eV, 39% of their mean size (0.76 eV without RPBE)", "signs": "agree"}, "in_rev-vdW-DF2": {"bonded": "Ta to 4 Al and 1 Ta; C to 1 Al; N to 1 Al", "bonds_to_the_slab_Å": {"Ta1–Ta(s)": [2.62], "Ta1–Al(s)": [2.73, 2.75, 2.85, 2.9], "C2–Al(s)": [2.03], "N14–Al(s)": [1.97]}, "own_bonds_Å": {"C2–C5": 1.54, "C5–C6": 1.54, "C5–C10": 1.54, "Ta1–N14": 1.9, "C5–N14": 1.47}, "bader_charge_e": -1.43, "bader_charges_e": {"Ta1": 0.36, "C2": -0.62, "C5": 0.37, "C6": 0.01, "C10": 0.03, "N14": -1.48}, "work_function_eV": {"clean": 4.01, "with_it": 4.04}, "d_band_centre_of_the_bonded_atoms_when_clean_eV": 0.47, "largest_move_of_a_slab_atom_Å": 0.29, "poses_and_their_eV_above_it_on_the_structures_mesh": [["Ta to 4 Al and 1 Ta; C to 1 Al; N to 1 Al", 0.0], ["Ta to 4 Al and 1 Ta; C to 1 Al; N to 1 Al", 0.12], ["Ta to 4 Al and 1 Ta; N to 1 Al", 0.25], ["Ta to 5 Al and 1 Ta; N to 2 Al", 0.32]], "structure_Å": "Ta1 0.00 0.00 1.25; C2 3.81 1.48 2.23; H3 4.11 0.42 2.25; H4 4.53 2.02 2.88; C5 2.39 1.62 2.83; C6 2.10 3.08 3.19; H7 2.79 3.43 3.97; H8 2.22 3.73 2.31; H9 1.06 3.19 3.56; C10 2.25 0.74 4.09; H11 1.25 0.85 4.53; H12 2.41 -0.31 3.84; H13 3.00 1.03 4.85; N14 1.39 1.16 1.85; Ta(s) 0.06 -0.09 -1.37; Al(s) -1.40 2.06 0.11; Al(s) 1.36 -2.24 0.14; Al(s) 1.41 2.04 0.10; Al(s) -1.35 -2.35 0.22; Al(s) 4.14 1.98 0.29"}, "run_times": ["a search for a fragment's poses with the learned potential PET-MAD (98 atoms): 724 s on 16 vCPUs (AMD EPYC).", "relaxations with a learned potential, and not DFT (98 atoms): 37 s on one shared H100.", "rev-vdW-DF2 relaxation of a slab, 6 runs (84 to 98 atoms): 35 to 801 s each on 16 vCPUs (AMD EPYC, Intel Xeon).", "rev-vdW-DF2 single point on a slab, with a search for lower electronic states, 3 runs (84 to 98 atoms): 17 to 238 s each on 16 vCPUs (AMD EPYC).", "r²SCAN+rVV10 single point on a slab, with a search for lower electronic states, 2 runs (84 to 98 atoms): 101 to 504 s each on 16 vCPUs (AMD EPYC, Intel Xeon).", "optB88-vdW single point on a slab, with a search for lower electronic states, 2 runs (84 to 98 atoms): 38 to 57 s each on 16 vCPUs (AMD EPYC).", "RPBE single point on a slab, with a search for lower electronic states, 2 runs (84 to 98 atoms): 41 to 43 s each on 16 vCPUs (AMD EPYC).", "rev-vdW-DF2 force constants of an adsorbate by finite differences in the DFT code, 3 runs (98 atoms): 563 to 1,891 s each on 16 vCPUs (AMD EPYC, Intel Xeon)."]}